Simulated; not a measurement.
{"formula": "Al2O3", "space_group": "R-3c", "property": "lattice thermal conductivity", "of": {"temperature_K": 300}, "method": {"name": "the phonons' Boltzmann equation with three-phonon, four-phonon and isotope scattering, and wave-like tunnelling between branches, on forces from r²SCAN", "program": "The DFT code, phono3py 4.13 and FourPhonon 1.3, with our own scripts for the force constants", "known_error": "In our test of r²SCAN near 300 K on 44 crystals that are bonded in three dimensions, it lay typically 13% above single crystals' measured values and 50% above polycrystals', and one in ten was off by a factor of 2."}, "notes": ["The conductivity is a mean over directions, for the perfect lattice as it is at 0 K, whether or not that survives to this temperature.", "The force constants were fitted to the forces in 96 randomly displaced supercells, with Born charges found by perturbation theory with r²SCAN.", "The strongest bonds set the cubic forces' share, which says little of a loosely held atom.", "The carriers' medians are weighted by the heat that each mode carries, and that of the free path needn't be the product of the other two. These medians follow whichever modes still carry the heat, so more scattering can raise them.", "Branches are counted from the lowest at each wavevector.", "The phonons' mesh has 1,089 wavevectors, and a listed mode's share of the heat is that of all its equivalent wavevectors together. The modes nearest Γ also stand for the longer waves that the mesh misses, so their shares, and those of the lowest frequencies, depend on the mesh.", "Tunnelling between branches is in the conductivity, and is left out of the shares of the heat and of the medians. Tunnelling isn't calculated again for any figure in grains, with one isotope or without four-phonon scattering.", "The grains' walls are taken to scatter every phonon.", "Wavevectors q are in the reciprocal axes of the conventional cell.", "The remaining notes are on the crystal's structure and ground state.", "The gap in r²SCAN is typically 20 to 30% too narrow, by our tests."], "values": {"conductivity_W_per_m_K": 36, "conductivity_by_axis_W_per_m_K": {"a": 35, "b": 35, "c": 38}, "isotopically_pure_conductivity_W_per_m_K": 36, "conductivity_in_100_nm_grains_W_per_m_K": 21, "lattice_thermal_diffusivity_mm2_per_s": 12, "isochoric_heat_capacity_MJ_per_m3_K": 3.08, "heat_carriers": {"median_free_path_nm": 49, "median_speed_km_per_s": 6.1, "median_lifetime_ps": 6.7, "percent_of_heat_capacity_that_carries_half_the_heat": 1.5}, "frequency_below_which_heat_is_carried_cm-1": {"50%": 169, "90%": 424}, "percent_of_heat_by_frequency_cm-1": {"0 to 50": 5, "50 to 100": 23, "100 to 150": 16, "150 to 200": 15, "200 to 250": 13, "250 to 300": 8, "300 to 350": 5, "350 to 400": 4, "400 to 450": 5, "450 to 500": 3, "over 500": 4}, "percent_of_heat_by_branch": {"1": 16, "2": 33, "3": 28, "4": 4, "5": 2, "6": 2, "7 to 30": 16}, "modes_that_carry_the_most_heat": [{"branch": 3, "at": "q = (1/11, 0, 0)", "equivalent_wavevectors": 6, "frequency_cm-1": 82, "speed_km_per_s": 11, "lifetime_ps": 39, "percent_of_heat": 5.8}, {"branch": 2, "at": "q = (1/11, 0, 1/3)", "equivalent_wavevectors": 6, "frequency_cm-1": 78, "speed_km_per_s": 6.8, "lifetime_ps": 77, "percent_of_heat": 4.4}, {"branch": 3, "at": "q = (0, 0, 1/3)", "equivalent_wavevectors": 2, "frequency_cm-1": 95, "speed_km_per_s": 11, "lifetime_ps": 58, "percent_of_heat": 3.9}, {"branch": 2, "at": "q = (1/11, 0, 0)", "equivalent_wavevectors": 6, "frequency_cm-1": 48, "speed_km_per_s": 6.5, "lifetime_ps": 64, "percent_of_heat": 3.3}, {"branch": 2, "at": "q = (0, 1/11, 1/3)", "equivalent_wavevectors": 6, "frequency_cm-1": 76, "speed_km_per_s": 6.7, "lifetime_ps": 46, "percent_of_heat": 2.6}, {"branch": 2, "at": "q = (1/11, 1/11, 1/3)", "equivalent_wavevectors": 12, "frequency_cm-1": 102, "speed_km_per_s": 6.4, "lifetime_ps": 24, "percent_of_heat": 1.9}, {"branch": 1, "at": "q = (1/11, 0, 0)", "equivalent_wavevectors": 6, "frequency_cm-1": 45, "speed_km_per_s": 6.2, "lifetime_ps": 40, "percent_of_heat": 1.9}, {"branch": 3, "at": "q = (1/11, 0, 1/3)", "equivalent_wavevectors": 6, "frequency_cm-1": 122, "speed_km_per_s": 10, "lifetime_ps": 13, "percent_of_heat": 1.7}], "heat_capacity_weighted_anharmonic_linewidth_percent_of_frequency": 0.73, "cubic_forces_at_classical_thermal_displacements_percent_of_harmonic": 10, "four_phonon_percent_of_heat_carrying_phonons_scattering": 3, "tunnelling_percent_of_conductivity": 2}, "measured": ["The measured thermal conductivity of the lattice is 35.7 W/(m K), along c, at room temperature, by frequency-domain thermoreflectance, on a single crystal (Tang and Dames, arXiv:2007.12984, 2020).", "The measured thermal conductivity of the lattice is 36.3 W/(m K), in the basal plane, at room temperature, by beam-offset frequency-domain thermoreflectance, on a single crystal (Tang and Dames, arXiv:2007.12984, 2020).", "Defects scatter too, so a real sample's value tends to lie below a perfect crystal's.", "Measured: thermal conductivity 0.4 W/(cm K), or 40 W/(m K) (sapphire, 300 K).", "Measured: thermal conductivity 0.3 W/(cm K) (corundum, in the basal plane, 298 K).", "Measured: thermal conductivity 35 W/(m K) (α (sapphire), single crystal, along c).", "Measured: thermal conductivity 29 W/(m K) (99% alumina).", "Measured: thermal conductivity 0.3 W/(cm K), or 30 W/(m K) (corundum, in the basal plane, 298 K).", "Measured: thermal conductivity 40 W/(m K) (sapphire, single crystal, along c, 298 K).", "Measured: thermal conductivity 30 W/(m K) (300 K).", "Measured: thermal conductivity 0.33 W/(cm K) (corundum, along c, 298 K)."], "structure": {"cell": {"a": 4.759, "c": 12.995}, "sites": [["Al", "12c", 0, 0, 0.1481], ["O", "18e", 0.3064, 0, 0.25]], "relaxed_in": "r²SCAN", "starting_structure": "a measured one from the Crystallography Open Database"}, "ground_state": {"method": "r²SCAN", "program": "dft", "energy_above_hull_meV_per_atom": 0, "magnetic_order": "none"}, "notes_on_the_results": {"notes": ["The conductivity would be 3% higher without four-phonon scattering, and unchanged in the relaxation-time approximation.", "Our own correction for the longest sound waves, which phono3py's mesh samples poorly, gives 12% of the conductivity.", "A separate calculation of its harmonic spectrum, by frozen waves, found no imaginary mode at its own wavevectors."]}, "run_times": {"this_property": ["Drawing of randomly displaced supercells: 2 s on 4 vCPUs (AMD EPYC).", "r²SCAN single point, 98 runs: from 9 s (30 atoms, 12 k-points) to 40 s (50 atoms, 12 k-points) on 4 vCPUs, summing to 32 min.", "r²SCAN single point, 2 runs (50 atoms, 16 k-points): 9 to 11 s each on 16 vCPUs (AMD EPYC).", "r²SCAN DFPT permittivity and Born charges with their ground state (10 atoms, 100 k-points, 144-point k-mesh for the field's response in a reduced basis): 3.5 min on 4 vCPUs (Intel Xeon).", "phono3py and FourPhonon, phonon Boltzmann transport with three-phonon scattering and randomly sampled four-phonon processes, after a fit of force constants to given forces (10 atoms, 1,089 three-phonon q-points): 3.5 min on 16 vCPUs (AMD EPYC).", "Together these used 3.4 vCPU-hours."]}}